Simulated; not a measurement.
{"formula": "RhCu8", "space_group": "I4/mmm", "property": "phonon-limited electrical resistivity", "method": {"name": "Harmonic phonons and their coupling to the electrons by linear response in r²SCAN, without spin–orbit coupling, and then the Boltzmann equation, whose result our own script scales to the converged plasma energy", "program": "dft", "known_error": "In our tests it gave 0.35 to 1.6 times the measured resistivities of 37 compounds, and typically 0.85 times."}, "notes": ["Its metals are perfectly ordered here, and a real alloy of them may not be. The resistivity is the ordered model's. Scattering by disorder is left out, and can far outweigh the phonons', so the disordered alloy's may be many times higher.", "The mesh of phonons stands for a supercell 15 Å wide. The electrons' smearing of 0.4 eV, with which the phonons were calculated, can hide a weak charge-density wave. For the sums over the Fermi surface, the phonons and their coupling were interpolated onto a much denser mesh.", "The resistivity that is given without an axis is the inverse of the conductivity's mean over directions, the mean free path is a mean too, and the plasma energy a root mean square.", "The mean free path isn't scaled to the converged plasma energy, and its convergence with the mesh for the Fermi surface wasn't checked. With an eighth of the points on the mesh for the Fermi surface, the resistivity comes out within 1%, and the wire's differs by under 1%. The full mesh's density of states is within 3% of the converged one. The phonons' own mesh wasn't refined.", "In our tests on 20 superconductors, λ in r²SCAN was typically 1.5 times the value inferred from experiment."], "values": {"resistivity_300K_microohm_cm": 4.5, "resistivity_by_axis_300K_microohm_cm": {"a": 4.4, "c": 4.7}, "resistivity_rise_300K_percent_per_K": 0.36, "resistivity_77K_microohm_cm": 0.68, "resistivity_of_8nm_wire_along_best_of_three_axes_300K_microohm_cm": 11, "current_weighted_mean_free_path_300K_nm": 21, "drude_lifetime_300K_fs": 31, "electronic_thermal_conductivity_by_wiedemann_franz_300K_W_per_m_K": 160, "plasma_energy_eV": 5.9, "plasma_energy_by_axis_eV": {"a": 6.0, "c": 5.7}, "root_mean_square_fermi_speed_1e6_m_per_s": 0.63, "states_of_both_spins_at_fermi_level_per_eV_per_atom": 0.39, "electron_phonon_coupling_lambda": 0.13, "transport_electron_phonon_coupling": 0.14, "phonon_energy_below_which_half_of_the_transport_coupling_lies_meV": 18, "phonon_energy_below_which_half_of_the_resistivity_at_77K_lies_meV": 16}, "structure": {"cell": {"a": 7.619, "c": 3.643}, "sites": [["Rh", "2a", 0, 0, 0], ["Cu", "8h", 0.3306, 0.3306, 0], ["Cu", "8i", 0.336, 0, 0]], "relaxed_in": "r²SCAN", "starting_structure": "a calculated one from the Alexandria database"}, "ground_state": {"method": "r²SCAN", "program": "dft", "energy_above_hull_meV_per_atom": 7, "magnetic_order": "none"}, "notes_on_the_results": {"notes": ["In μΩ cm, the resistivity is 1207 times the transport coupling, λ_tr, over the square of the plasma energy in eV, times 0.95 for how fully 300 K excites the phonons, and times 0.98 for the rest: the current favours the states that scatter least, and the bands change within kT of the Fermi level. The rise with temperature and the value at 77 K are by Ziman's formula, which at 77 K lay 10 to 80% above the full Boltzmann equation in our tests.", "The wire is a square one along c, the best of three directions at right angles, whose walls scatter every electron diffusely. Wires in other directions may differ: in our two tests on cubic metals, they gave up to 7% more in NiAl, and about twice as much in ReO₃."]}, "run_times": {"this_property": ["r²SCAN single point, 2 runs (9 atoms): 3 s (81 k-points) and 33 s (1,029 k-points) on 4 vCPUs.", "r²SCAN relaxation (9 atoms, 360 k-points, 5 steps): 11 s on 4 vCPUs (AMD EPYC 9R45).", "r²SCAN DFPT electron–phonon coupling with its ground state, Boltzmann resistivity and Eliashberg equations (9 atoms, 192 k-points, 24-point q-mesh, 5,184-point fine k- and q-mesh): 24 min on 60 vCPUs (Intel Xeon).", "Together these used 25 vCPU-hours."]}}